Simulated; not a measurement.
{"material": "amorphous Al₀.₆Er₀.₄O₁.₅ on Si", "family": "amorphous insulators on silicon, germanium and other cubic channels", "design": {"channel": "Si", "host": "Al", "guest": "Er", "share": 0.4, "nitrogen": 0}, "what": "band alignment of amorphous Al₀.₆Er₀.₄O₁.₅ and Si(001), as the mean of 10 stacks", "method": "A stack is periodic, with two abrupt interfaces on Si(001), and has no native oxide, interlayer, hydrogen or fixed charge. The insulator has just enough extra anions to take the electrons of the faces' cut bonds. The insulator was melted and quenched between the faces by the learned potential PET-MAD, with every mass set to 25 u, under restraints that keep the channel whole, its back bonds free of anions, the anions apart and the film unpolarised. Then r²SCAN relaxed it for up to about eight steps at one k-point, with the channel's inner planes held, and lined up the two sides by the potentials at their atoms. The insulator's edges are medians over 6 cells of the glass alone, which PET-MAD quenched and r²SCAN relaxed. They are from PBE0 with 1/ε∞ of exact exchange, in one snapshot of PET-MAD's zero-point and 300 K vibrations. The channel's edges are HSE06's at r²SCAN's lattice, with the valence edge raised as spin–orbit coupling raises r²SCAN's. The code is our DFT code, but for the channel's lattice and spin–orbit shift and the glass's ε∞, which are VASP's. The optical permittivity is from r²SCAN in VASP.", "check_against_measurements": {"summary": "This method failed its check, against internal photoemission from one group on 12 channels and photoemission from seven groups on silicon. Between channels, a change in the insulator's conduction edge over the channel's valence edge was 0.68 eV off (root mean square), where 0.5 was allowed and predicting no change gives 0.70. A change of insulator was 0.69 eV off for electrons, against 0.64, and 0.87 for holes, against 0.92. Without silica, both were about twice as far off as predicting no change. Against internal photoemission, the conduction edges of insulators other than silica lay 0.5 eV too low on silicon, on average, and 0.5 eV too high on germanium. Barriers for holes were 0.7 eV too high on average, and Al₂O₃'s and HfO₂'s on silicon 0.9 to 2.3 eV too high. Nine of the alloy channels weren't compared, SiGe among them. The channel's gap, which the barrier for electrons subtracts, is unchecked, as are the density, the permittivity and the bonds.", "properties": {}}, "known_limit": "Where our DFT code holds a lanthanide's 4f shell in the core, it uses pslibrary's PAW files with an added f projector. That projector was set by agreement with VASP, so a repeat in VASP isn't wholly independent.", "caveats": ["The potential feels no long-range field, and it sets where the ions near the interface end up, and so the interface's dipole. Melting eight pairs again in r²SCAN moved their mean barriers by up to 0.7 eV, and the standard errors leave that out.", "A stack has a gap if r²SCAN gives it over 0.3 eV at its one k-point. The others are averaged in, and the mean is unsound if they are the majority.", "The learned potential treated Er as Y. DFT has Er with its 4f shell in the core, so the edges leave out any 4f levels.", "By our own rule, a cell is partly crystallised if its cations' strongest Bragg peak is over half a perfect crystal's. Glassy ones have 0.15 to 0.4 of it, and some lie between.", "The hybrid's gaps of these glasses can miss those of real films by about 2 eV either way. Silica's is 9.9 eV against a measured 8.9 (Afanas'ev and Stesmans, 2000)."], "why_null": "On silicon, melts by this potential put the conduction edges of Al₂O₃, AlN and ZrO₂ 0.9 to 1.7 eV below those from internal photoemission, so such melts' barriers are left null where the cations are mostly Al or mostly Zr.", "against_photoemission": "This very pair wasn't compared. In the check's Al₂O₃ on Si, the insulator's conduction edge over the channel's valence edge is 1.37 eV below the median of 4 series of measurements (whose values span 0.6 eV), and the barrier for holes is 1.87 eV above the median of 6 series of measurements (whose values span 1.0 eV). This design may miss by another amount.", "percent_of_stacks_with_a_gap": 90.0, "channel_gap_ev": 1.117, "values": {"electron_barrier_ev": null, "hole_barrier_ev": null, "insulator_gap_ev": 6.542, "density_g_cm3": 5.586, "optical_permittivity": 3.101}, "standard_errors_of_sampling": {"electron_barrier_ev": null, "hole_barrier_ev": null, "insulator_gap_ev": 0.047, "density_g_cm3": 0.076, "optical_permittivity": 0.037}, "standard_deviation_between_stacks_ev": 0.338, "with_the_glass_edges_from": {"r2scan": {"electron_barrier_ev": null, "hole_barrier_ev": null}, "hse06": {"electron_barrier_ev": null, "hole_barrier_ev": null}, "dielectric_dependent_pbe0_at_rest": {"electron_barrier_ev": null, "hole_barrier_ev": null}}, "partly_crystallised_but_counted_with_the_rest": {"stacks": "0 of 10", "cells_of_the_glass": "0 of 6"}, "definitions": "The barrier for holes is the channel's valence edge less the insulator's, and that for electrons is the insulator's conduction edge less the channel's. By our own rule, the glass's valence edge passes over one filled level for every 20 anions, which in oxides usually puts it 0.2 to 0.7 eV under the highest, and with nitrogen can put it further. Its conduction edge passes over up to as many empty levels that are spread over fewer than ten atoms.", "run_times": ["r²SCAN and HSE06 on the channel's crystal in our DFT code (8 atoms): 26 s on 16 vCPUs (Intel Xeon).", "melt, quench and vibrations of the glass with PET-MAD, 6 runs (110 atoms): 2,093 to 2,158 s each on 4 vCPUs (AMD EPYC).", "r²SCAN relaxation of the glass in our DFT code, 6 runs (110 atoms): 193 to 524 s each on 16 vCPUs (AMD EPYC, Intel Xeon).", "levels of the glass in our DFT code, once with HSE06 and twice with dielectric-dependent PBE0, 6 runs (110 atoms): 209 to 415 s each on 16 vCPUs (AMD EPYC, Intel Xeon).", "melt and quench of the insulator on the channel with PET-MAD, 10 runs (229 atoms): 560 to 1,399 s each on 16 vCPUs (AMD EPYC, Intel Xeon).", "r²SCAN relaxation of the stack in our DFT code, 10 runs (229 atoms): 101 to 388 s each on 16 vCPUs (AMD EPYC, Intel Xeon)."]}